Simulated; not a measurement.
{"formula": "CaMnTe2", "space_group": "P-3m1", "property": "infrared spectrum", "method": {"name": "r²SCAN+rVV10, from the harmonic vibrations at Γ and the Born charges, with those charges from Berry phases, and with the electronic permittivity in HSE06", "program": "dft", "known_error": "In our tests of r²SCAN on 200 measured infrared and Raman lines of 41 crystals, half of the frequencies were within 1.6% and nine in ten within 7%, soft ones worst, but no intensity was compared with a measurement; none of those tests was on a magnet."}, "notes": ["By symmetry, the optical modes are A1g + Eg, seen in Raman spectra alone; and 2A2u + 2Eu, seen in infrared spectra alone.", "Only a few kinds of bond are examined in naming a mode's motion, so it may also stretch others.", "The magnetic order has less symmetry than the atoms, and the modes are averaged over its domains, so any splitting that it causes is left out.", "The lines are at their harmonic, transverse frequencies. Stability away from Γ wasn't calculated. Intensities are areas, averaged over directions and for a mole of the formula as it's written. A relative one has the largest as 100, and is null where symmetry forbids the line. Brackets give the direction of the field that is absorbed. Only the main shares of the kinetic energy are given.", "The values leave out spin–orbit coupling.", "The remaining notes are on the crystal's structure and ground state.", "Without a U, the gap in r²SCAN+rVV10 of a compound with moments on an open d shell can be several times too narrow.", "r²SCAN+rVV10 can choose the wrong magnetic order, or give one to a crystal that really has none."], "caution": "Some of these results are doubtful; see the notes after them.", "structure": {"cell": {"a": 4.265, "c": 7.151}, "sites": [["Ca", "1a", 0, 0, 0], ["Mn", "1b", 0, 0, 0.5], ["Te", "2d", "1/3", "2/3", 0.2749]], "relaxed_in": "r²SCAN+rVV10", "starting_structure": "a calculated one from the Alexandria database"}, "values": {"infrared_active_lines": 4, "strongest_line_cm-1": 159, "its_intensity_km_per_mol": 518, "total_intensity_km_per_mol": 1123, "highest_polar_longitudinal_frequency_cm-1": 251, "lines": [{"frequency_cm-1": 89, "symmetry": "Eg", "relative_intensity": null, "raman_active": true, "kinetic_energy": "Te 100%"}, {"frequency_cm-1": 103, "symmetry": "Eu (⊥ c)", "relative_intensity": 37, "raman_active": false, "kinetic_energy": "Mn 80%", "motion": "stretches Mn–Te"}, {"frequency_cm-1": 124, "symmetry": "A1g", "relative_intensity": null, "raman_active": true, "kinetic_energy": "Te 100%"}, {"frequency_cm-1": 135, "symmetry": "A2u (∥ c)", "relative_intensity": 62, "raman_active": false, "kinetic_energy": "Mn 61%, Te 26%", "motion": "stretches Mn–Te"}, {"frequency_cm-1": 159, "symmetry": "Eu (⊥ c)", "relative_intensity": 100, "raman_active": false, "kinetic_energy": "Ca 76%, Te 20%"}, {"frequency_cm-1": 232, "symmetry": "A2u (∥ c)", "relative_intensity": 18, "raman_active": false, "kinetic_energy": "Ca 75%, Mn 23%"}]}, "ground_state": {"method": "r²SCAN+rVV10", "program": "dft", "energy_above_hull_meV_per_atom": 60, "magnetic_order": "antiferromagnetic"}, "notes_on_the_results": {"notes": ["Those differ slightly, which adds to the error of any difference between the runs, and can by itself fail a check.", "The field's k-mesh was a little too coarse. So HSE06's response is corrected by half of the change that PBEsol+U shows from that mesh to a converged one, since HSE06's electronic permittivity changed by about that share in our tests. Uncorrected, the mean electronic permittivity is 7.57. In our tests HSE06's electronic permittivity was 5% below the measured one in MnO, and 7 to 25% below PBEsol+U's in four oxides.", "The Born charges, as means over directions and each element's atoms, are 2.43 for Ca, 2.66 for Mn and −2.55 for Te."]}, "run_times": {"this_property": ["r²SCAN+rVV10 finite-difference Γ-point phonons with their ground state (16 atoms, 50 k-points, spin-polarised): 8.1 min on 16 vCPUs (Intel Xeon).", "r²SCAN+rVV10 single point with Berry-phase polarisation, 13 runs (16 atoms, 5×5×5 k-mesh, spin-polarised): 28 s to 3.1 min each on 16 vCPUs (Intel Xeon), summing to 22 min.", "HSE06 single point (16 atoms, 24 k-points, spin-polarised): 87 s on 16 vCPUs (Intel Xeon).", "HSE06 DFPT permittivity and Born charges with their ground state (16 atoms, 24 k-points, spin-polarised): 50 min on 32 vCPUs (Intel Xeon).", "PBEsol+U single point (16 atoms, 24 k-points, spin-polarised): 12 s on 4 vCPUs (Intel Xeon).", "PBEsol+U single point (16 atoms, 96 k-points, spin-polarised): 13 s on 16 vCPUs (Intel Xeon).", "PBEsol+U single point with band energies, 3 runs (16 atoms, 96 k-points, spin-polarised): from 14 s (bands at 22 k-points) to 39 s (bands at 33 k-points) on 16 vCPUs, summing to 90 s.", "PBEsol+U DFPT permittivity and Born charges with their ground state (16 atoms, 24 k-points, spin-polarised): 3.8 min on 16 vCPUs (Intel Xeon).", "PBEsol+U DFPT permittivity and Born charges with their ground state (16 atoms, 50 k-points, further k-points of its own for the field's response, spin-polarised): 94 s on 16 vCPUs (AMD EPYC).", "Together these used 37 vCPU-hours."]}}